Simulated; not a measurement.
{"formula": "Sr3Te2S", "space_group": "I4/mmm", "property": "point defect", "of": {"defect": "Li on Sr's site", "site": ["Sr", "2a", 0, 0, 0]}, "method": {"name": "HSE06 supercell at one k-point, with the atoms held where r²SCAN+rVV10 left them after a search in PBEsol, and corrected for its size", "program": "VASP 6.6.1, with our DFT code for the band gap and the permittivities, and pydefect 0.10.1 for the correction", "known_error": "Only two deep acceptors' levels were checked, which were 0.06 and 0.13 eV deeper than measured; it binds localised holes less deeply than our study in r²SCAN, by up to 2 eV in the widest gaps."}, "notes": ["Charges from +1 to −1 were calculated, in a supercell of 54 atoms whose images lie 13.7 Å apart. There, at one mean-value k-point, away from Γ, VASP relaxed eleven defect structures with PBEsol, and then, with r²SCAN+rVV10, the best at each charge that the defect held. A relaxation stops, often at its first step in the second functional, once it is predicted to gain under 4 meV more in the first or 8 meV in the second, and that gain is counted. One that runs out of steps may have up to 50 meV left. The size correction (after Kumagai and Oba) uses a static permittivity of 10.3 to 15.3 by axis. Of two sites it is on the one that is lowest at a charge of −1, by 0.08 eV in PBEsol. Its other charges were started only there, and on another site its levels may differ.", "Only the nearest neighbours are listed, so longer bonds may be left out.", "The remaining notes are on the crystal's structure and ground state.", "The gap in r²SCAN+rVV10 is typically 20 to 30% too narrow, by our tests.", "With spin–orbit coupling a gap in r²SCAN+rVV10 is usually too narrow, so it needn't be nearer the real one than the gap without."], "caution": "Some of these results are doubtful; see the notes after them.", "structure": {"cell": {"a": 4.589, "c": 19.305}, "sites": [["Sr", "2a", 0, 0, 0], ["Sr", "4e", 0, 0, 0.3433], ["Te", "4e", 0, 0, 0.168], ["S", "2b", 0, 0, 0.5]], "relaxed_in": "r²SCAN+rVV10", "starting_structure": "a calculated one from the Alexandria database"}, "values": {"host_band_gap_eV": 2.5, "stable_charges": [0, -1], "further_charges_may_be_stable": true, "transition_levels": [{"charges": "0/-1", "above_valence_band_eV": 0.04, "below_conduction_band_eV": 2.46, "kind": "shallow acceptor"}]}, "ground_state": {"method": "r²SCAN+rVV10", "program": "our DFT code", "energy_above_hull_meV_per_atom": 64, "magnetic_order": "none"}, "notes_on_the_results": {"notes": ["VASP then ran HSE06 on two of the defect's structures and on the perfect cell, with the atoms held. Those are the states that were stable in r²SCAN or might become so, and the hybrid hasn't tested any other charge. The valence-band top is the perfect cell's highest level, moved by r²SCAN's step from its k-point to the true top, and the gap of 2.5 eV is HSE06's by our DFT code. These values leave out spin–orbit coupling, which narrows the ground state's gap by 0.26 eV.", "As the Fermi level rises through the gap, the defect's charge goes from 0 to −1. (0/−1) is shallow: no deeper state of its hole was found, and a hydrogen-like model with a calculated band mass of 0.55 free-electron masses binds it by roughly 0.042 eV. No positive state was found to be stable in the gap (but no starting structure put a second hole into the first one's distortion).", "Counting from the valence-band top, the study from r²SCAN+rVV10's energies, in the same gap, has (0/−1) at 0.22 eV. That study's energy at a charge of 0 isn't plain r²SCAN's, whose self-interaction tends to spread a carrier. The trapped hole's energy is taken from its orbital, as calculated in the same structure without that carrier.", "At a charge of −1, it has 2 S at 2.66 Å and 2 Te at 3.16 Å, where Sr had 2 Te at 3.24 Å and 4 S at 3.24 Å (of which 2 S are now 4.46 Å away), and lies 1.1 Å off the site.", "A shallow level's depth isn't the hybrid's own, since the model takes its mass and permittivity from the study in r²SCAN. HSE06 often makes so wide a gap too narrow, by a few tenths of an eV or, in the widest, by over 2 eV, so levels may lie further from one edge or both than is given, and one just inside the true gap may be missed."]}, "run_times": {"this_property": ["Our DFT code, r²SCAN single point, 2 runs (6 atoms): 5 s (75 k-points) and 7 s (243 k-points) on 4 vCPUs (AMD EPYC).", "Our DFT code, r²SCAN single point with band energies, 4 runs (6 atoms): from 5 s (75 k-points, bands at 6 k-points) to 10 s (75 k-points, bands at 50 k-points) on 4 vCPUs, summing to 30 s.", "Our DFT code, HSE06 single point with band energies (6 atoms, 75 k-points, bands at 3 k-points): 66 s on 16 vCPUs (Intel Xeon).", "Our DFT code, r²SCAN DFPT Γ-point phonons, permittivity and Born charges with their ground state (6 atoms, 72 k-points, further k-points of its own for the field's response): 26 s on 16 vCPUs (Intel Xeon).", "pydefect, finite-size charge corrections, 20 runs: 2 to 4 s each on 4 vCPUs (AMD EPYC), summing to 49 s.", "Its runs, timed or not, include those on the perfect crystal, and the semilocal search for the defect's structures."]}}